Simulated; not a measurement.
{"property": "capture of carriers at a defect's level", "host": "α-quartz SiO₂", "formula": "SiO2", "space_group": "P3_221", "defect": "F on a site of O next to Sn on a site of Si", "symbol": "F_O–Sn_Si", "level": "(0/-1)", "method": "Every value is calculated by DFT, and not measured, in our plane-wave PAW DFT code. Each is under its method's name: the screened hybrid HSE06; DD-r²SCAN, which is r²SCAN with a share of 1/ε∞ = 0.417 of unscreened exact exchange; the middle-range hybrid HISS; or plain r²SCAN, whose gap is too narrow. The cell has 144 sites, on r²SCAN's lattice, with one mean-value k-point and smooth cutoffs centred on 510 eV (HSE06 and HISS) and 570 eV (DD-r²SCAN and r²SCAN). Each charge's start came from a search of many sites, shapes and spins in r²SCAN and HSE06, on an earlier build. HSE06 relaxed those starts. To find two states that a downhill path joins, one charge's structure is then given the other charge and relaxed. Each method relaxed both states at those spins, and followed each along the line through the minima, with closed shells kept unpolarised. Lower electronic states were searched for at both minima's structures, and not at the other points. The points take a looser SCF tolerance than the default, which moved a test's energy by under 0.2 meV. Where the carrier leaves its orbital on the defect, the difference of the two curves is extended as a straight line. Levels have Kumagai and Oba's correction (Phys. Rev. B 89, 195205), and count from that method's own band edges. The ions beyond the cell are added, as a second vibration that a point charge displaces, to the relaxation energies, Huang–Rhys factors, light, barriers and cross-sections. Cross-sections follow Alkauskas, Yan and Van de Walle (Phys. Rev. B 90, 075202), on each method's anharmonic curves. All take HSE06's electron–phonon coupling with the bands within 26 meV of the edge, uncorrected for the cell's charge, and a point charge's Sommerfeld factor at HSE06's harmonic mean mass. That analysis is by our own code. There is no spin–orbit coupling, dispersion term, vibrational entropy or narrowing of the gap by vibrations.", "lab_check": {"result": "This kind missed most of the marks that were set before it was compared with measurements. Only its levels passed. The figures are HSE06's, mostly for Si, Ge and GaN, and no gate oxide or silicon nitride was checked.", "levels": "Passed in HSE06 and DD-r²SCAN, and missed in the other two. 55 of 57 were found, and missed by 0.13 eV on average (10% of the gap), and by up to 0.67. DD-r²SCAN's missed by 0.13, HISS's by 0.18 and r²SCAN's by 0.28. Differences within a host missed by 0.14 eV, which is 90% of their mean size, though those over 0.2 eV had the right sign in 93% of pairs. The only three in oxides (Ga₂O₃ and ZnO) were all about 0.4 eV too shallow (34 to 71% of their depth). HSE06's gaps of GaN and AlN are 8% too narrow, and the other hybrids' 5 to 16% too wide. Oxides' gaps may be further off.", "relaxation_energies": "Missed. 20 were too large by 0.17 eV on average (53% of the measured mean), as an offset and not a factor, and the other hybrids' were larger still. In GaN about 0.07 eV of that comes from how the measured ones are defined. Changes within a host were good to 28%, and those over 0.1 eV had the right sign in 96% of pairs. Ten phonon energies were 37% too low, largely as they leave out the ions beyond the cell.", "light": "Missed. All 16 energies were too low, by 0.45 eV on average (17%; DD-r²SCAN's missed by 12% and HISS's by 11%) and by up to 1.3 in ZnO, though changes over 0.2 eV within a host all had the right sign. Ten widths in GaN were within 11% on average, but their order was unreliable.", "cross_sections": "Missed badly. 30 of 44 got a value. The 16 that release under three times their relaxation energy were off by a median factor of 10, and by up to 10⁵. The other 14 were off by a median factor of about 6,000, and by up to 10¹⁰ or more, nearly all too low, as were all 7 at attractive centres.", "barriers": "Missed. The cross-sections' own had a value for only 11, which missed by 0.02 eV on average, or as much as their size. Of the 16 classical barriers on the curves, 8 were under 0.1 eV, and the rest were 0.12 to 2.3 eV. So a high barrier or a small cross-section here doesn't show that the real capture is slow."}, "known_error": "A random sample, of 69 levels of 25 defects, was repeated in HSE06 in a cell about twice as large, at one k-point. In gaps over 2 eV the levels moved by 0.3% of the gap on average, the relaxation energies by 1.5% of their mean and the barriers by 5% of theirs. In narrower gaps those were 1.3%, 7% and 27%, the last mostly in a few cases. Cross-sections typically moved under twofold, but at worst by over 10⁵ (in Ge). By the later, fuller set of those repeats, about one in nine distances between the minima, and one in seven Huang–Rhys factors, moved by 10% or more. Searching 26 crossings in all coordinates changed their barriers by about 20% of their mean, and lowered 5 by over 0.1 eV. In a small cell, VASP's HSE06 repeated 172 sums of the two relaxation energies to 0.3% of their mean in the wider gaps, and to 0.5% in the narrower. In one more it ended in another electronic state, and was 55% higher. A barrier that rests on an extended curve is rough. Searching 61 defects again, with three times the random moves, found a lower state at 7 of their 183 stable charges (4%).", "definitions": "Q is the mass-weighted distance along the straight line from the higher charge's minimum (x = 0) to the lower's (x = 1). A charge's relaxation energy is its energy at the other's structure above its own minimum. Its phonon energy is from the cell's curvature along Q about that minimum, and its Huang–Rhys factor counts the phonons in its relaxation. A barrier on the curves is the least classical energy at which the two states meet, with the carrier at its band's edge. Tunnelling or a crossing off the line can make a real activation energy far lower, and a repulsive centre's field adds to it. Marcus's is (released − λ)²/4λ, for the mean relaxation energy λ, where the two are within twofold. A capture is inverted if it releases more than the final charge's relaxation energy. Light's energies are vertical ones, between the level and that band's edge. They're given where they lie in the gap and both charges keep the carrier on the defect, and don't show that it glows. A width is at half height, for a Gaussian. It takes one vibration along the line for all those in the cell, and so is narrower than they would give wherever soft and stiff ones both take part. A cross-section is for direct capture by many phonons alone, into one final structure, and is the coefficient over √(3kT/m), with the density-of-states mass. It leaves out capture through excited or hydrogen-like states, other vibrations, Auger capture and light, so a real one can be far larger. The carrier is taken to be in its band, though many oxides trap holes by themselves. A host's atom between the sites, with an empty site beside it, has sometimes just swung aside by about 1 Å, with its bonds whole. A small v is a vacancy.", "notes_with_values_in_HSE06_unless_they_name_another_method": ["Some of these results are doubtful; see the notes after them."], "band_gap_eV": {"HSE06": 7.82, "DD-r²SCAN": 10.58, "HISS": 8.97, "r²SCAN": 6.61}, "level_above_valence_band_eV": {"HSE06": 4.25, "DD-r²SCAN": 6.04, "HISS": 5.01, "r²SCAN": 3.41}, "distance_between_the_minima_u½Å": {"HSE06": 6.56, "DD-r²SCAN": 6.21, "HISS": 6.37, "r²SCAN": 6.89}, "longest_move_of_an_atom_Å": {"HSE06": 0.71, "DD-r²SCAN": 0.69, "HISS": 0.7, "r²SCAN": 0.74}, "part_of_each_relaxation_energy_from_ions_beyond_the_cell_eV": 0.33, "states": [{"charge": 0, "net_spin_μB": 1, "structure_in_HSE06": "One F lies 0.83 Å from a 2-fold site of O, with 1 Si at 1.60 Å. One Sn lies 0.33 Å from a 4-fold site of Si, with 3 O at 1.94 to 1.96 Å and 1 F at 2.48 Å. Those two atoms are 2.48 Å apart.", "relaxation_energy_eV": {"HSE06": 1.41, "DD-r²SCAN": 1.43, "HISS": 1.47, "r²SCAN": 1.32}, "phonon_energy_meV": {"HSE06": 19, "DD-r²SCAN": 19, "HISS": 19, "r²SCAN": 18}, "Huang_Rhys_factor": {"HSE06": 61.0, "DD-r²SCAN": 61.0, "HISS": 63.0, "r²SCAN": 57.0}}, {"charge": -1, "net_spin_μB": 0, "structure_in_HSE06": "One O lies between the sites, with 2 Si at 1.59 to 1.61 Å. One F lies between the sites, with 1 Si at 1.59 Å. A 2-fold site of O is empty, 3.43 Å from the O, 1.56 Å from the F and 1.34 Å from the Sn. A 2-fold site of O is empty, 1.15 Å from the O, 1.33 Å from the F and 3.93 Å from the Sn. The two empty sites are 2.62 Å apart.", "relaxation_energy_eV": {"HSE06": 1.59, "DD-r²SCAN": 1.67, "HISS": 1.68, "r²SCAN": 1.5}, "phonon_energy_meV": {"HSE06": 20, "DD-r²SCAN": 21, "HISS": 20, "r²SCAN": 19}, "Huang_Rhys_factor": {"HSE06": 66.0, "DD-r²SCAN": 68.0, "HISS": 69.0, "r²SCAN": 64.0}}], "electron_capture": {"reaction": "F_O–Sn_Si(0) + e⁻ → F_O–Sn_Si(-1)", "centre": "neutral", "energy_released_eV": {"HSE06": 3.58, "DD-r²SCAN": 4.54, "HISS": 3.97, "r²SCAN": 3.2}, "Marcus's_barrier_eV": {"HSE06": 0.72, "DD-r²SCAN": 1.43, "HISS": 0.91, "r²SCAN": 0.57}, "emitted_light_eV": {"HSE06": 1.99, "DD-r²SCAN": 2.87, "HISS": 2.29, "r²SCAN": 1.7}, "its_width_at_0_K_eV": {"HSE06": 0.56, "DD-r²SCAN": 0.58, "HISS": 0.58, "r²SCAN": 0.55}, "absorbed_light_that_frees_the_carrier_eV": {"HSE06": 4.99, "DD-r²SCAN": 5.97, "HISS": 5.44, "r²SCAN": 4.52}, "direct_multiphonon_cross_section_at_300_K_cm²": {"HSE06": 3.3e-21, "DD-r²SCAN": "under 1e-24", "HISS": 1.1e-22, "r²SCAN": 9.5e-20}, "in_HSE06": {"coupling_eV_per_u½Å": 0.025, "coupling_taken_at": "F_O–Sn_Si(-1)", "Sommerfeld_factor_at_300_K": 1.0, "coefficient_at_300_K_cm³_per_s": 5.5e-14, "cross_section_cm²": {"150 K": 8.5e-22, "450 K": 1.4e-20}, "its_activation_energy_near_300_K_eV": 0.08}}, "hole_capture": {"reaction": "F_O–Sn_Si(-1) + h⁺ → F_O–Sn_Si(0)", "centre": "attractive", "energy_released_eV": {"HSE06": 4.25, "DD-r²SCAN": 6.04, "HISS": 5.01, "r²SCAN": 3.41}, "barrier_on_the_curves_eV": {"HSE06": "over 2.5", "DD-r²SCAN": "over 2.5", "HISS": "over 2.5"}, "Marcus's_barrier_eV": {"HSE06": 1.26, "DD-r²SCAN": "over 2.5", "HISS": 1.87, "r²SCAN": 0.71}, "emitted_light_eV": {"HSE06": 2.84, "DD-r²SCAN": 4.61, "HISS": 3.53, "r²SCAN": 2.09}, "its_width_at_0_K_eV": {"HSE06": 0.54, "DD-r²SCAN": 0.55, "HISS": 0.55, "r²SCAN": 0.52}, "absorbed_light_that_frees_the_carrier_eV": {"HSE06": 5.83, "DD-r²SCAN": 7.72, "HISS": 6.68, "r²SCAN": 4.91}, "doubts_on_the_cross_section": "In HSE06 the capture releases over three times its relaxation energy, where one vibration gives far too little, and other routes usually take over. An attractive centre often captures much faster through its hydrogen-like states.", "direct_multiphonon_cross_section_at_300_K_cm²": {"HSE06": "under 1e-24", "DD-r²SCAN": "under 1e-24", "HISS": "under 1e-24", "r²SCAN": 1e-20}, "in_HSE06": {"coupling_eV_per_u½Å": 0.018, "coupling_taken_at": "F_O–Sn_Si(0)", "Sommerfeld_factor_at_300_K": 63.0}}, "agreement_between_methods": {"the_level_lies": {"in the gap's upper half": "HSE06, DD-r²SCAN, HISS and r²SCAN"}, "the_lower_barrier_on_the_curves_is": {"the electron's": "HSE06, DD-r²SCAN, HISS and r²SCAN"}, "the_electron's_capture_is": {"inverted": "HSE06, DD-r²SCAN, HISS and r²SCAN"}, "the_hole's_capture_is": {"inverted": "HSE06, DD-r²SCAN, HISS and r²SCAN"}, "range_of_λ_among_the_hybrids_as_percent_of_its_mean": 5}, "atoms_in_HSE06": {"orbital_that_takes_the_carrier": "By Löwdin's projections at x = 0.5 and one k-point, which can make like atoms differ, it has 58% on Sn1 (mostly s), 11% on O2 (mostly p), 10% on O1 (mostly p) and 5% on O3 (mostly p), and 0% on the half of the atoms that is furthest from the defect.", "bonds_and_near_distances_that_change_most_Å_from_0_to_-1": ["O1–Sn1 1.943 → 2.027", "O3–Sn1 1.957 → 2.039", "O2–Sn1 1.945 → 2.018", "Si1–O4 1.575 → 1.607", "Si2–O2 1.600 → 1.571", "Si3–O3 1.593 → 1.568"], "columns": "atom | place at x = 0, in Å from the defect's middle | move to x = 1, in Å | moments at x = 0 and 1, in μB | Bader charges likewise", "nearest_atoms": ["F1 | 0.99 -0.24 0.71 | 0.62 -0.09 0.34 | 0.08 0.00 | -0.89 -0.91", "Sn1 | -0.99 0.24 -0.71 | 0.20 -0.16 0.23 | 0.52 0.00 | 2.04 1.50", "Si1 | 0.99 -1.79 1.12 | 0.02 -0.01 0.06 | 0.03 0.00 | 3.35 3.33", "O1 | -2.00 1.81 -0.17 | 0.08 -0.07 -0.04 | 0.10 0.00 | -1.48 -1.55", "O2 | -2.24 -0.81 -1.76 | 0.10 0.04 0.05 | 0.12 0.00 | -1.47 -1.55", "O3 | 0.26 0.93 -2.05 | 0.02 -0.02 0.04 | 0.06 0.00 | -1.51 -1.56", "O4 | 2.44 -1.94 1.72 | -0.19 -0.53 0.24 | 0.00 0.00 | -1.68 -1.68", "Si2 | -1.87 -2.00 -2.77 | 0.01 0.07 0.03 | 0.01 0.00 | 3.34 3.33", "Si3 | 0.76 2.33 -2.62 | -0.04 -0.03 0.04 | 0.01 0.00 | 3.34 3.33", "O5 | 3.00 -3.47 3.71 | 0.22 0.05 0.35 | 0.00 0.00 | -1.67 -1.67"]}, "curves_in_HSE06": {"columns": "x | Q in u½Å | the cell's energy in eV above its own minimum, of F_O–Sn_Si(0) | of F_O–Sn_Si(-1). Brackets mark a point that the curve leaves out, as one charge's electrons are changing their state there or before it, and a dash one that wasn't obtained.", "points": ["-0.98 | -6.45 | 2.596 | 5.786", "-0.75 | -4.89 | 1.414 | 4.304", "-0.52 | -3.40 | 0.630 | 3.091", "-0.31 | -2.01 | 0.199 | 2.188", "0.00 | 0.00 | 0.000 | 1.255", "0.33 | 2.19 | 0.157 | 0.602", "0.50 | 3.28 | 0.318 | 0.367", "0.67 | 4.37 | 0.519 | 0.180", "0.83 | 5.46 | 0.765 | 0.050", "1.00 | 6.56 | 1.077 | 0.000", "1.29 | 8.44 | 1.861 | 0.197", "1.49 | 9.77 | 2.676 | 0.634", "1.70 | 11.15 | 3.825 | 1.424", "1.91 | 12.54 | 5.339 | 2.620"]}, "host_crystal": {"primitive_cell_Å": ["4.9192 0.0000 0.0000", "-2.4596 4.2602 0.0000", "0.0000 0.0000 5.4160"], "supercell_matrix": [[-2, 1, 0], [-2, -3, 0], [2, 1, 2]], "nearest_image_Å": 13, "means_over_directions_in_r²SCAN": {"optical_permittivity": 2.4, "static_permittivity": 4.5, "mean_longitudinal_optical_phonon_meV": 124}, "masses_of_one_band_and_valley_in_HSE06": {"electron": {"density_of_states": 0.49, "harmonic_mean": 0.49}, "hole": {"density_of_states": 4.2, "harmonic_mean": 3.0}}}, "notes_on_the_results": {"notes_with_values_in_HSE06_unless_they_name_another_method": ["This F_O–Sn_Si(0) lies 0.16 eV above the lowest that was found at that charge, and so is metastable. The level between the two charges' lowest states is at 4.41 eV from the valence band's edge.", "In F_O–Sn_Si(-1), F has left its site.", "In HSE06, DD-r²SCAN, HISS and r²SCAN an atom moves by over 0.6 Å, so one straight vibration describes the change only roughly.", "A level that involves a strongly relaxed state can depend on the cell. "]}, "run_times": ["HSE06 relaxation and search for lower electronic states in our DFT code, 4 runs (144 atoms): 18 to 37 s each on one H100.", "HSE06 in our DFT code: both charges' relaxations, the points of both curves, and the searches for lower electronic states (144 atoms): 134 s on one H100.", "HSE06 relaxation of the perfect supercell, and band edges in the primitive cell, in our DFT code (144 atoms): 15 s on one H200.", "HSE06 electron–phonon couplings with the band edges in our DFT code (144 atoms): 100 s on one H100.", "DD-r²SCAN in our DFT code: both charges' relaxations, the points of both curves, and the searches for lower electronic states (144 atoms): 223 s on one H100.", "DD-r²SCAN relaxation of the perfect supercell, and band edges in the primitive cell, in our DFT code (144 atoms): 16 s on one H200.", "HISS in our DFT code: both charges' relaxations, the points of both curves, and the searches for lower electronic states (144 atoms): 216 s on one H100.", "HISS relaxation of the perfect supercell, and band edges in the primitive cell, in our DFT code (144 atoms): 24 s on one H200.", "r²SCAN in our DFT code: both charges' relaxations, the points of both curves, and the searches for lower electronic states (144 atoms): 655 s on 32 vCPUs (Intel Xeon 6975P-C).", "r²SCAN relaxation of the perfect supercell, and band edges in the primitive cell, in our DFT code (144 atoms): 10 s on 32 vCPUs (AMD EPYC)."]}